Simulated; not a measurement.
{"formula": "MnSO4·5H2O", "space_group": "P-1", "property": "relaxed structure and formation energy", "method": {"name": "r²SCAN+U+rVV10 (U = 1.7 eV on Mn)", "program": "dft", "known_error": "On molecular and organic crystals with hydrogen in our tests, none with a Hubbard U, it put 14 formation energies 0.1 eV per atom below their measured enthalpies, and made volumes 5% too small, on average. Its competing phases and elements may have used any of our builds. Put on one zero, their energies agreed within 0.13 meV per atom in nine of ten, but about one magnetic run in fifty ended in another state."}, "notes": ["The hull is built from a list of measured and predicted phases of these elements, in the same method. Most of those were relaxed by a learned potential and then loosely by DFT, which in a few left the potential's cell as it was.", "The energies of the metals with a U, and of O₂, F₂ and Cl₂, each have a shift that is fitted to measured formation enthalpies.", "The formation energy leaves out zero-point energy, which matters with so much hydrogen.", "A label such as Mn1 counts that element's sites, in the structure's order.", "The formation energy is relative to Mn's fitted energy, H₂ molecules, orthorhombic S₈ and O₂'s fitted energy.", "Our list of phases has no other structure of this formula, so none was compared.", "In our tests on oxides of divalent Mn or Ni, the gap in r²SCAN with a U was mostly too narrow, by up to 1.8 eV.", "r²SCAN+U+rVV10 can choose the wrong magnetic order, or give one to a crystal that really has none."], "caution": "Some of these results are doubtful; see the notes after them.", "values": {"formation_energy_eV_per_atom": -1.306, "energy_above_hull_meV_per_atom": 0, "band_gap_eV": 3.89, "gap_is_direct": true, "least_direct_gap_eV": 3.89, "density_g_per_cm3": 2.2, "volume_Å3_per_atom": 8.68, "magnetic_order": "ferromagnetic", "kind_of_order_is_decided_in_this_method": false, "net_moment_μB_per_formula_unit": 5.0, "dimensions_of_bonding": 1, "is_polar": false, "nearest_neighbours_Å": {"H–O": 0.97, "S–O": 1.47, "Mn–O": 2.13}, "neighbours": {"Mn1 and Mn2": "6 O at 2.13 to 2.22 Å [MnO₆ octahedron, angles 84 to 96°]", "H1 and H8": "1 O at 0.98 to 0.99 Å, facing 1 O at 1.71 to 1.73 Å (O–H···O 171 to 173°)", "H2": "1 O at 0.97 Å, facing 1 O at 2.09 Å (O–H···O 140°)", "H3, H4, H5, H6, H7, H9 and H10": "1 O at 0.97 to 0.98 Å, facing 1 O at 1.76 to 1.99 Å (O–H···O 158 to 171°)", "S": "4 O (1 at 1.47, 1 at 1.48 and 2 at 1.49 Å)", "O1, O2, O4 and O6": "2 H at 0.97 to 0.99 Å (106 to 109° apart) and 1 Mn at 2.13 to 2.16 Å", "O3 and O5": "1 S at 1.48 to 1.49 Å and 1 Mn at 2.22 Å (S–O–Mn 137°)", "O7": "2 H at 0.97 and 0.98 Å (106° apart)", "O8 and O9": "1 S at 1.47 to 1.49 Å"}, "lowest_mixture_of_other_formulas": [{"formula": "H2O", "space_group": "R-3", "share_of_atoms": 0.571, "formation_energy_eV_per_atom": -1.085, "structure_is_from": "the Materials Project"}, {"formula": "MnSO4·H2O", "space_group": "C2/c", "share_of_atoms": 0.429, "formation_energy_eV_per_atom": -1.601}], "energy_above_that_mixture_meV_per_atom": 0}, "measured": ["The calculation began from the structure of COD 9012360 (Caminiti et al., Zeitschrift für Naturforschung A 37, 581, 1982).", "Measured: density 2.103 g/cm³ (288 K).", "Measured: density 2.046 g/cm³ (triclinic, 298 K, pycnometry).", "Measured: density 2.103 g/cm³ (288 K, specific gravity).", "Measured: formation enthalpy -609.6 kcal/mol for MnSO4(H2O)5 (298 K, solution calorimetry).", "Measured: formation enthalpy -2553 kJ/mol for MnSO4(H2O)5 (298 K).", "Measured: formation enthalpy -2550 kJ/mol for MnH10SO9 (at 298 K).", "Measured: volume 9.04 Å³/atom (diffraction)."], "structure": {"cell": {"a": 6.11, "b": 6.227, "c": 10.504, "alpha": 75.79, "beta": 82.08, "gamma": 70.4}, "sites": [["Mn", "1a", 0, 0, 0], ["Mn", "1g", 0, 0.5, 0.5], ["H", "2i", 0.0956, 0.33, 0.1046], ["H", "2i", 0.1365, 0.1398, 0.7097], ["H", "2i", 0.1774, 0.6201, 0.8754], ["H", "2i", 0.2236, 0.8036, 0.5139], ["H", "2i", 0.2551, 0.9317, 0.2964], ["H", "2i", 0.2672, 0.6126, 0.6466], ["H", "2i", 0.28, 0.12, 0.3625], ["H", "2i", 0.3693, 0.1408, 0.628], ["H", "2i", 0.3769, 0.1649, 0.8685], ["H", "2i", 0.4543, 0.8879, 0.8882], ["S", "2i", 0.3482, 0.531, 0.2122], ["O", "2i", 0.0313, 0.7295, 0.902], ["O", "2i", 0.156, 0.6969, 0.5791], ["O", "2i", 0.1758, 0.7679, 0.1776], ["O", "2i", 0.2011, 0.1771, 0.6206], ["O", "2i", 0.291, 0.4207, 0.3492], ["O", "2i", 0.324, 0.0278, 0.8981], ["O", "2i", 0.3308, 0.9526, 0.366], ["O", "2i", 0.3443, 0.3864, 0.1211], ["O", "2i", 0.4169, 0.4434, 0.7952]], "relaxed_in": "r²SCAN+U+rVV10 (U = 1.7 eV on Mn)", "before_relaxation": {"source": "a measured one from the Crystallography Open Database", "space_group": "P-1", "cell": {"a": 6.16, "b": 6.36, "c": 10.77, "alpha": 74, "beta": 80.3, "gamma": 69.9}, "sites": [["Mn", "1a", 0, 0, 0], ["Mn", "1g", 0, 0.5, 0.5], ["H", "2i", 0.063, 0.321, 0.113], ["H", "2i", 0.087, 0.184, 0.688], ["H", "2i", 0.166, 0.634, 0.874], ["H", "2i", 0.198, 0.772, 0.525], ["H", "2i", 0.252, 0.884, 0.338], ["H", "2i", 0.256, 0.6, 0.647], ["H", "2i", 0.272, 0.135, 0.357], ["H", "2i", 0.365, 0.14, 0.614], ["H", "2i", 0.383, 0.141, 0.886], ["H", "2i", 0.458, 0.9, 0.888], ["S", "2i", 0.3407, 0.5345, 0.2114], ["O", "2i", 0.0331, 0.7331, 0.9035], ["O", "2i", 0.1699, 0.6763, 0.579], ["O", "2i", 0.1698, 0.7668, 0.1729], ["O", "2i", 0.1912, 0.1758, 0.6178], ["O", "2i", 0.2794, 0.4354, 0.3464], ["O", "2i", 0.3271, 0.0214, 0.9001], ["O", "2i", 0.3292, 0.9581, 0.3668], ["O", "2i", 0.3383, 0.3838, 0.1291], ["O", "2i", 0.426, 0.4418, 0.7975]]}}, "notes_on_the_results": {"notes": ["DFT reaches this structure both by itself and after a learned potential has taken the relaxation's first steps. No distortion of lower symmetry was looked for, except any that an order of spins or orbitals brings, so the crystal may be unstable against one.", "Another state ties with parallel spins, which are shown by convention.", "The lowest orders that were compared lie within 1 meV per magnetic atom of each other, so in this method the crystal would order only below about 10 K, if at all, unless other pairs of spins couple more strongly.", "Through its 6 O, each Mn shares corners with 2 S. Through its 4 O, S shares corners with 2 Mn.", "The strongest bonds, judged by their lengths, form chains and separate H₂O groups, and the shortest contact between those is H–O at 1.71 Å. That joins two of one kind of part, and not parts of different kinds. Between atoms other than H it is O–O at 2.68 Å.", "The relaxed crystal is itself among the listed phases, one from the Materials Project, and the Materials Project or the COD lists a sample in its space group.", "The magnetic order is undecided, since the lowest states are too close to rank with confidence.", "The gap depends on the order: in r²SCAN+U+rVV10 and on the same k-points, another state, with opposed spins and no net moment, has a gap that is 0.18 eV wider.", "Occupations of the d shells' natural orbitals, out of 1 for each spin, with U = 1.7 eV on Mn: Mn1, majority 1.00 × 3, 0.99 × 2 and minority 0.08, 0.07, 0.03, 0.02, 0.01; Mn2, majority 1.00 × 3, 0.99 × 2 and minority 0.09, 0.07, 0.02 × 2, 0.01.", "The band gap is direct, at Γ. Both edges of the gap belong to the majority spin. The valence bands are as high at the zone-boundary point k = (0, 0, 0.5), to within 0.01 eV. Here k is in the reciprocal axes of the conventional cell."]}, "run_times": {"relaxation_and_ground_state": ["The learned potential PET-OMat, first guess at the structure, which DFT may not use (42 atoms): 28 s on 4 vCPUs (AMD EPYC).", "r²SCAN+U+rVV10 single point, 18 runs (spin-polarised): from 9 s (42 atoms, 32 k-points, light settings) to 24 s (84 atoms, 16 k-points, light settings) on 16 vCPUs (AMD EPYC), summing to 4.5 min.", "r²SCAN+U+rVV10 relaxation, 5 runs (spin-polarised): from 23 s (42 atoms, 18 k-points, 9 steps) to 55 s (84 atoms, 54 k-points, 2 steps) on 16 vCPUs (AMD EPYC), summing to 3.2 min.", "r²SCAN+U+rVV10 single point with band energies, 2 runs (42 atoms, 108 k-points, spin-polarised): 32 s (bands at 29 k-points) and 47 s (bands at 134 k-points) on 16 vCPUs (AMD EPYC).", "Together these used 2.4 vCPU-hours."]}}